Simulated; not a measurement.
{"film": "Ru", "face": "Ru(0001)", "precursor": "Ru(MeCp)2", "co_reactants": ["CH3CH(CH3)OH"], "abbreviations": {"MeCpH": "1-methylcyclopentadiene, C6H8", "MeCp": "methylcyclopentadienyl, C6H7"}, "about": "A calculated cycle of thermal atomic layer deposition (ALD), in growth on one face of the film itself, so it says nothing of nucleation on another material. Its values are calculated, and use a measurement only where they say so. The precursor and the process may never have been tried, and volatility wasn't calculated. * marks an adsorbed species, (g) a gas and (s) a solid. Formulas show which atoms are joined, and no multiple bonds.", "caveat": "In rev-vdW-DF2's tests of this slab with Cl, CO and an adatom, a finer k-mesh than the energies' moved an energy of adsorption by up to 0.01 eV (0.5%), a wider cell (where the site was the same) by 0.01 eV (0.6%), and more held layers by 0.07 eV (3.3%), where the percentages are of those energies' mean size.", "series": ["Thermal ALD on Ru(0001) with CH3CH(CH3)OH, in which the metal's precursor changes", "Thermal ALD on Ru(0001) from Ru(MeCp)2, in which the co-reactant changes", "Thermal ALD from Ru(MeCp)2 and CH3CH(CH3)OH, in which the film or its face changes"], "conditions": "Ru(MeCp)2 at 10 Pa for 2 s, then CH3CH(CH3)OH at 100 Pa for 10 s, each followed by 5 s in vacuum.", "method": {"slab": "The slab was cut from the crystal at rev-vdW-DF2's lattice (a = 2.711, c = 4.276 Å), and is 6.4 Å thick, with its lowest 50% of atoms held.", "dft": "Plane-wave PAW DFT in our DFT code. Each adsorbed fragment and each step was calculated alone on a slab about 11 to 14 Å wide. Learned potentials proposed poses and paths, and rev-vdW-DF2 gave the structures and the adsorbates' harmonic vibrations. r²SCAN+rVV10, optB88-vdW and RPBE are single points on those. optB88-vdW is close kin to rev-vdW-DF2, so their agreement shows little. RPBE has no dispersion, and can leave a molecule unbound on those structures, which acts as a false barrier to its landing, so its kinetics means little for bulky precursors.", "network": "The steps were listed by rule: the loss of each ligand, the scissions of small fragments, chosen transfers of H and of ligands, and the ways to volatile products. A step outside that list may be faster. A metal complex or silane that any of our cycles doses is taken only in the pose in which it lands, even where a step makes it on the face. Some have a form that is lower by 0.2 to about 2 eV, so such a step can be far too slow. A larger ligand breaks down only by the one or two routes that a rough search with the learned potential PET-MAD found easiest, and takes H in one order. That choice matters: for one Ru precursor, adding other cycles' carbon fragments cut the growth 7 to 600 times, and the precursor's own deposition thousands of times.", "rates": "Harmonic transition-state theory, on the adsorbates' own modes less a saddle's lowest, with those under 50 cm⁻¹ raised to that, and ideal gases with their full entropy. There's no tunnelling, and equivalent paths count once. Diffusion and a molecule's landing in its adsorbed state are assumed to have no barrier. An atom joins or leaves a solid, with no barrier, as a bare adatom. On a flat face a lone one usually lies well above the solid, so the last ligand may leave more easily at a real step or island. A metal atom can also do so with one of the face's O, as at a kink, and in a further run with one halogen. Either can give etching, which may or may not be real. Where DFT's layers of a compound film's own elements, or of Al or Zn, gather into islands, atoms also pass straight between those and the solids, which can speed etching as well as growth, though a step's values are a lone adatom's. Other atoms first have to leave theirs.", "simulation": "Our own mean-field rate equations, with 15 sites a nm² and nothing fitted to measurements, ran from the clean face for up to 100 cycles. Residues can go on building up for thousands, so even a growth that isn't marked as still changing may later fall, or stop. By-products never return, one with a metal, Si or B but no C or H leaves no faster than its vapour pressure in that functional allows (where it isn't also a reactant, and the calculated solids and 100 Pa of O2 can make it up; RPBE's is often many powers of ten above the others', and can give false etching), and the face keeps its structure. In a cycle, residues stay on top and block the face, and a solid that their chemical potentials favour is only noted. The precursor was also run by itself, on the steps that all its cycles on this face share, and once more with its metal's carbides, nitrides, oxides and phosphides free to grow and one atomic layer of the film within reach. Any carbon of its own can also become graphite, with no barrier, in a third such run, and in no other. In those three its own O, and its N except on a nitride, are crowded as its other fragments are. No other solid has a surface of its own, so the model can miss the growth of an oxide that ends a real window. The cycles ended sooner only where they repeated exactly, or were very slow to integrate. Any others are marked as still changing if their deposit varied by over 5% plus 0.005 atoms a nm² in the last 30, unless they swing. A swing's mean can depend on the time steps. Bare foreign adatoms that are under 1e-20 a site name no solid, unless the face also holds islands of them, or bare carbon chains.", "crowding": "A fragment's binding weakens as in DFT's layers of it, or of one with the same two or more atoms other than H, and steeply beyond the densest, which a small cell can make too sharp for a large ligand. Any other, and NH3, is raised by the layer's spreading pressure times its van der Waals footprint, and if it's volatile by at most its binding. Any attraction in DFT's layers is left out, unless single atoms gather into islands. A gas with a calculated vapour pressure counts as volatile above 1e-4 Pa, a sharp switch that can itself start or stop the growth. Only this cycle's own layers lend their curves, so another cycle on this face may crowd the same fragment differently. A molecule that may lie on top of the layer takes almost no room, so one that evaporates slowly can pile up past a layer. A metal complex's saddle is raised as its reactants are, and any other by the mean of its two sides. There are no hydrogen bonds between unlike species, so NH3 and H2O are hindered too much. In 5678 of our rev-vdW-DF2 calculations of a fragment or a saddle in a layer of another, made after this rule was chosen, the mean rise was 0.52 eV, and 0.80 eV by this rule, whose mean error was 0.50 eV (77% of the rises' mean size). 40% of those layers were of O, CO, Cl or F, and 75% on pure metals. A full layer can jam, since a step's products need their whole size in it, which can give a false lack of growth. Growth can be very sensitive to those sizes: making one residue 7% smaller cut one cycle's a hundredfold, and giving fragments that differ only in H their own sizes, in place of one, moved some onsets by over 200 K, in several functionals alike. The model also assumes that H crowds only H, that bare metal atoms crowd only each other, that a co-reactant's own O, N, halogen, Si, B, Al or Zn species crowd only each other (but for O beside a halide or oxide precursor), and that all the rest crowd each other. In DFT's layers those groups do crowd each other. The assumption stands in for a real layer's defects and for reactions on top of it, so the groups' amounts can add up to more than a real face holds. One further run has a single group. Where a layer was calculated in two cells, and its lone fragment binds more strongly in the wider one than in the narrower, that gain is left out, as is any smaller repulsion."}, "checks_against_measurements": ["This model missed our pass mark against published processes (70% of each outcome right, and temperatures within 50 K, better than guessing their median and 75% in order). So did an earlier version, whose cases guided its changes. It ran at its own doses, on flat faces, and is fitted to no case, but wasn't built blind to any. Growth counted, self-limited or not, at any temperature that the paper tried, unless one foreign solid stayed favoured. The figures are rev-vdW-DF2's. Its new cases are too few for a pass. Of 6 processes that grew the metal, it grew it in 3, but all of those are just old cases with one more dose. In 6 that grew an oxide or a nitride, it grew no metal, but nothing else either. For 7 precursors, its temperatures of decomposition were a mean 219 K from the published ones (42% of the absolute temperature; +162 K with its sign), or 120 K (23%; +40 K) if their carbon can become graphite, against 85 K for guessing their median. Many of the published ones are only upper bounds, and one is disputed. On the old cases, which are no test of the changes, it grew the metal in 19 of the 24 that did (RPBE in 4, and rev-vdW-DF2 in 2 if every adsorbate crowds every other), and wrongly in 3 of the 11 that didn't. It was off by 78 K (16%; +58 K) in 18 lowest reported temperatures of growth, against 47 K for guessing, and by 267 K (50%; +255 K) in 8 of decomposition, or 126 K (24%; +37 K) with graphite, against 86 K. Temperatures outside 50 to 650 °C count as those ends, and without graphite 9 of the 15 precursors didn't decompose below 650 °C. Most of the processes that grew the metal burn the ligands of Ru, Rh or Ir, and none confirms the model's growth from a chloride, or of a silicide or an aluminide.", "Against the tabulated enthalpies of 26 whole reactions of 12 precursors (halides, carbonyls and RuO₄), for each molecule of precursor, the mean absolute error was 1.57 eV (47% of the mean size) in rev-vdW-DF2, 1.59 (47%) in r²SCAN+rVV10, 1.94 (57%) in optB88-vdW and 1.76 (52%) in RPBE. Every one was too far uphill in every method, so the methods' spread doesn't show this error. VASP repeated three of them in all but RPBE, and was a further 0.05 to 0.36 eV uphill (2% to 13% of the error). In rev-vdW-DF2, 93 differences between them of over 0.3 eV (5.1 on average) were 15% off, and 95% had the right sign. So rev-vdW-DF2 missed our pass mark (0.5 eV and 15%). For 3 that burn two precursors' ligands, the mean absolute error was 5.53 eV (8.9% of the mean size) in rev-vdW-DF2, 4.46 (7.1%) in r²SCAN+rVV10, 5.67 (9.1%) in optB88-vdW and 4.88 (7.8%) in RPBE. So rev-vdW-DF2 missed our pass mark (the same).", "Against 15 barriers of small molecules on Ru, Rh, Ir and NiAl, derived from measurements (three are those of functionals that match molecular beams, one of them RPBE), the mean absolute error was 0.41 eV (46% of the mean size) in rev-vdW-DF2, 0.50 (55%) in r²SCAN+rVV10, 0.35 (39%) in optB88-vdW and 0.16 (18%) in RPBE. On average rev-vdW-DF2 put the 7 from the gas 0.56 eV (77%) too low, the 5 splittings on the surface 0.29 eV (31%) too low and the 3 recombinations 0.28 eV (22%) too high. In rev-vdW-DF2, 29 differences between them of over 0.2 eV (0.87 on average) were 58% off, and 86% had the right sign. So rev-vdW-DF2 missed our pass mark (0.2 eV and 25%, with differences under 50% off and 85% right in sign). RPBE met it. Trends between faces are barely tested. No measured case had a halogen, a precursor or a large ligand, or was on Mo or a silicide.", "Against 9 binding energies of H, O and small molecules on Ru, Rh and Ir, derived from measurements, the mean absolute error was 0.33 eV (29% of the mean size) in rev-vdW-DF2, 0.49 (43%) in r²SCAN+rVV10, 0.33 (29%) in optB88-vdW and 0.29 (25%) in RPBE. In rev-vdW-DF2, all of them were too strong. RPBE's error is mostly that of NH₃ and two alkanes, which it binds too weakly or not at all. In rev-vdW-DF2, 7 differences between them of over 0.2 eV (0.61 on average) were 25% off, and 100% had the right sign. So rev-vdW-DF2 missed our pass mark (0.2 eV and 25%, with differences under 50% off and 85% right in sign). Trends between faces are barely tested. No measured case had a halogen, a precursor or a large ligand, or was on Mo or a compound."], "this_network": {"fragments": 82, "steps": {"with a saddle": 106, "with no saddle on their lowest proposed path": 3, "with an estimated top": 2}, "layers": 11}, "how_steps_are_given": "Each functional's list is the reaction energy and the barrier (electronic, in eV), and log10 of the rate constant per second at 200, 300 and 400 °C. All are for the bare face, and count from reactants that lie apart, so crowding changes them. A rate is the constant times each reactant's coverage, and a landing's is for one site at its dose's pressure. The bonds and the prefactor are rev-vdW-DF2's, and the prefactor goes with the electronic barrier at 300 °C. The lists of fastest steps rank only scissions, chosen transfers and desorption, and not additions or most other reverse steps, which may be faster.", "cycle": {"simulation": "rev-vdW-DF2's at 400 °C", "outcome": "no growth of Ru, with solid C favoured", "route": "A closed route for one unit of film, which doesn't run at any useful rate. It's pieced together from the commonest steps in any of that simulation's cycles, with a preference for taking up a co-reactant and for ordinary by-products.", "net": {"reaction": "Ru(MeCp)2(g) + CH3CH(CH3)OH(g) → Ru(s) + CH3C(CH3)O(g) + 4 CH3CCH(g)", "electronic energy, and free energy at 200, 300 and 400 °C with each gas at 1 bar, in eV": {"rev-vdW-DF2": [7.2, 3.93, 3.33, 2.72], "r²SCAN+rVV10": [7.65, 4.38, 3.78, 3.18], "optB88-vdW": [6.89, 3.62, 3.01, 2.41], "RPBE": [6.14, 2.87, 2.27, 1.67]}, "agreement": "The functionals agree on the sign at 300 °C, where they differ by up to 1.51 eV, or 49% of its mean size.", "by_other_methods": {"about": "Enthalpy at 298 K, partly from measurement. The gases and the solid's free atoms are in each method, in Gaussians, with rev-vdW-DF2's vibrations. The atoms condense by their elements' measured enthalpies of sublimation (CRC Handbook, 2000), and a compound forms from its elements in rev-vdW-DF2. It has no spin–orbit coupling, whose lowering of a heavy atom would put deposition further downhill. No rate or simulation uses it. Against the tabulated enthalpies of 12 reductions of gaseous halides and oxides by H₂, the mean absolute error was 0.46 eV (20% of the mean size) in ωB97M-V, 0.55 (23%) in ωB97M(2) and 0.35 (15%) in CCSD(T). So ωB97M-V missed our pass mark (0.5 eV and 15%). On the 26 reactions by which the slabs' methods were checked, the mean absolute error was 0.72 eV (21% of the mean size) in ωB97M-V, 0.85 (25%) in ωB97M(2) and 0.32 (9.4%) in CCSD(T). On the 3 that burn ligands, the mean absolute error was 1.68 eV (2.7% of the mean size) in ωB97M-V, 1.68 (2.7%) in ωB97M(2) and 0.32 (2.1%) in CCSD(T) (on the 1 that gave a value). No scored case had Rh or Ir.", "enthalpy_at_25_°C_eV": {"CCSD(T)": 6.82, "ωB97M-V": 6.57, "ωB97M(2)": 7.24}}}, "doses": [{"dose": "Ru(MeCp)2", "sum": "Ru(MeCp)2(g) + 14 CCHC* → Ru(s) + 2 CCHCHCHC* + 11 CCHCHC*", "steps": [{"step": "Ru(MeCp)2(g) → Ru(MeCp)2*", "rev-vdW-DF2": [-1.3, 0.0, 3.7, 3.7, 3.6], "r²SCAN+rVV10": [-1.64, 0.0, 3.7, 3.7, 3.6], "optB88-vdW": [-1.27, 0.0, 3.7, 3.7, 3.6], "RPBE": [0.49, 0.49, -5.9, -4.9, -4.1]}, {"step": "Ru(MeCp)2* → Ru(cyclo[C(CH2)CHCHCHCH])(MeCp)* + H*", "rev-vdW-DF2": [-1.96, 0.43, 9.8, 10.5, 10.9], "r²SCAN+rVV10": [-2.13, 0.41, 10.1, 10.7, 11.1], "optB88-vdW": [-1.8, 0.55, 8.6, 9.5, 10.1], "RPBE": [-0.96, 0.7, 7.0, 8.1, 8.9], "bonds_at_the_saddle": "C–H 1.44 Å", "log10_prefactor": 14.3}, {"step": "Ru(cyclo[C(CH2)CHCHCHCH])(MeCp)* → Ru(MeCp)* + cyclo[C(CH2)CHCHCHCH]*", "rev-vdW-DF2": [0.05, 12.6, 12.7, 12.8], "r²SCAN+rVV10": [-0.92, 0.05, 12.6, 12.7, 12.8], "optB88-vdW": [-0.96, 0.0, 13.0, 13.1, 13.1], "RPBE": [-1.08, 0.11, 12.0, 12.2, 12.4], "bonds_at_the_saddle": "Ru–C 2.47 Å", "log10_prefactor": 13.2}, {"step": "Ru(MeCp)* → Ru(cyclo[C(CH2)CHCHCHCH])* + H*", "rev-vdW-DF2": [-0.07, 0.76, 5.6, 6.7, 7.6], "r²SCAN+rVV10": [-0.21, 0.75, 5.7, 6.8, 7.6], "optB88-vdW": [0.14, 0.87, 4.4, 5.8, 6.7], "RPBE": [0.47, 1.12, 1.8, 3.6, 4.9], "bonds_at_the_saddle": "C–H 1.58 Å", "log10_prefactor": 13.4}, {"step": "Ru(cyclo[C(CH2)CHCHCHCH])* → Ru* + cyclo[C(CH2)CHCHCHCH]*", "note": "Its top is the highest of several saddles.", "rev-vdW-DF2": [-0.51, 0.46, 8.4, 9.2, 9.7], "r²SCAN+rVV10": [-0.44, 0.58, 7.1, 8.1, 8.8], "optB88-vdW": [-0.52, 0.46, 8.4, 9.2, 9.7], "RPBE": [-0.16, 0.91, 3.7, 5.3, 6.4], "bonds_at_the_saddle": "Ru–C 2.29 Å", "log10_prefactor": 13.3}, {"step": "cyclo[C(CH2)CHCHCHCH]* → cyclo[C(CH)CHCHCHCH]* + H*", "times": "2", "rev-vdW-DF2": [0.16, 0.71, 6.9, 7.9, 8.7], "r²SCAN+rVV10": [0.09, 0.68, 7.2, 8.3, 9.0], "optB88-vdW": [0.31, 0.84, 5.5, 6.8, 7.7], "RPBE": [0.31, 0.84, 5.5, 6.8, 7.7], "bonds_at_the_saddle": "C–H 1.62 Å", "log10_prefactor": 14.2}, {"step": "cyclo[C(CH)CHCHCHCH]* → cyclo[C(C)CHCHCHCH]* + H*", "times": "2", "rev-vdW-DF2": [-0.27, 0.37, 10.2, 10.8, 11.1], "r²SCAN+rVV10": [-0.32, 0.36, 10.3, 10.8, 11.2], "optB88-vdW": [-0.22, 0.42, 9.7, 10.3, 10.8], "RPBE": [-0.23, 0.4, 9.9, 10.5, 10.9], "bonds_at_the_saddle": "C–H 1.60 Å", "log10_prefactor": 14.0}, {"step": "cyclo[C(C)CHCHCHCH]* → cyclo[C(C)CCHCHCH]* + H*", "times": "2", "rev-vdW-DF2": [0.26, 0.84, 5.8, 7.1, 8.0], "r²SCAN+rVV10": [0.22, 0.84, 5.8, 7.1, 8.1], "optB88-vdW": [0.33, 0.91, 5.1, 6.5, 7.5], "RPBE": [0.34, 0.91, 5.0, 6.5, 7.5], "bonds_at_the_saddle": "C–H 1.65 Å", "log10_prefactor": 14.5}, {"step": "cyclo[C(C)CCHCHCH]* → CCHCHCHCC*", "times": "2", "rev-vdW-DF2": [-0.43, 0.79, 5.7, 7.2, 8.3], "r²SCAN+rVV10": [-0.51, 0.86, 5.1, 6.7, 7.8], "optB88-vdW": [-0.42, 0.69, 6.8, 8.1, 9.0], "RPBE": [-0.47, 0.46, 9.3, 10.2, 10.8], "bonds_at_the_saddle": "C–C 1.97 Å", "log10_prefactor": 14.2}, {"step": "CCHCHCHCC* → CCHCHCHC* + C*", "times": "2", "rev-vdW-DF2": [-0.71, 0.91, 3.8, 5.5, 6.6], "r²SCAN+rVV10": [-0.85, 1.0, 2.9, 4.7, 6.0], "optB88-vdW": [-0.72, 0.81, 4.9, 6.4, 7.4], "RPBE": [-0.7, 0.65, 6.6, 7.8, 8.6], "bonds_at_the_saddle": "C–C 2.04 Å", "log10_prefactor": 13.5}, {"step": "CCHC* → CHC* + C*", "times": "3", "rev-vdW-DF2": [-0.33, 0.91, 4.3, 5.9, 7.1], "r²SCAN+rVV10": [-0.47, 0.86, 4.7, 6.3, 7.4], "optB88-vdW": [-0.3, 0.95, 3.9, 5.6, 6.8], "RPBE": [-0.27, 0.96, 3.7, 5.5, 6.7], "bonds_at_the_saddle": "C–C 1.90 Å", "log10_prefactor": 13.9}, {"step": "CHC* → CH* + C*", "times": "3", "rev-vdW-DF2": [-0.3, 1.04, 2.1, 3.9, 5.3], "r²SCAN+rVV10": [-0.41, 1.07, 1.8, 3.7, 5.1], "optB88-vdW": [-0.32, 1.03, 2.2, 4.0, 5.4], "RPBE": [-0.26, 1.05, 2.0, 3.9, 5.2], "bonds_at_the_saddle": "C–C 2.12 Å", "log10_prefactor": 13.1}, {"step": "CH* → C* + H*", "times": "3", "rev-vdW-DF2": [0.05, 0.84, 5.2, 6.6, 7.6], "r²SCAN+rVV10": [-0.04, 0.82, 5.4, 6.8, 7.8], "optB88-vdW": [0.11, 0.9, 4.6, 6.1, 7.2], "RPBE": [0.12, 0.9, 4.7, 6.2, 7.2], "bonds_at_the_saddle": "C–H 1.62 Å", "log10_prefactor": 14.1}, {"step": "CCHC* + H* → CHCHC*", "times": "11", "rev-vdW-DF2": [-0.09, 0.56, 7.3, 8.3, 9.1], "r²SCAN+rVV10": [-0.06, 0.6, 6.9, 8.0, 8.8], "optB88-vdW": [-0.17, 0.56, 7.3, 8.4, 9.1], "RPBE": [-0.14, 0.56, 7.3, 8.4, 9.1], "bonds_at_the_saddle": "C–H 1.67 Å", "log10_prefactor": 13.3}, {"step": "CHCHC* + C* → CCHCHC*", "times": "11", "rev-vdW-DF2": [-0.28, 1.02, 2.0, 3.9, 5.3], "r²SCAN+rVV10": [-0.14, 1.16, 0.5, 2.7, 4.2], "optB88-vdW": [-0.3, 1.04, 1.8, 3.8, 5.1], "RPBE": [-0.34, 1.01, 2.1, 4.0, 5.4], "bonds_at_the_saddle": "C–C 2.00 Å", "log10_prefactor": 12.9}, {"step": "Ru* → Ru(s)", "reaction_energy_eV": {"rev-vdW-DF2": -1.34, "r²SCAN+rVV10": -1.37, "optB88-vdW": -1.26, "RPBE": -1.24}}]}, {"dose": "CH3CH(CH3)OH", "sum": "CH3CH(CH3)OH(g) + 2 CCHCHCHC* + 11 CCHCHC* → CH3C(CH3)O(g) + 4 CH3CCH(g) + 14 CCHC*", "steps": [{"step": "CH3CH(CH3)OH(g) → CH3CH(CH3)OH*", "rev-vdW-DF2": [-0.91, 0.0, 5.0, 5.0, 4.9], "r²SCAN+rVV10": [-1.1, 0.0, 5.0, 5.0, 4.9], "optB88-vdW": [-0.97, 0.0, 5.0, 5.0, 4.9], "RPBE": [-0.02, 0.0, 1.2, 1.4, 1.5]}, {"step": "CH3CH(CH3)OH* → CH3CH(CH3)O* + H*", "rev-vdW-DF2": [-0.79, 0.7, 7.7, 8.6, 9.2], "r²SCAN+rVV10": [-0.89, 0.75, 7.1, 8.1, 8.8], "optB88-vdW": [-0.75, 0.75, 7.1, 8.1, 8.8], "RPBE": [-0.51, 0.87, 5.8, 7.1, 7.9], "bonds_at_the_saddle": "O–H 1.43 Å", "log10_prefactor": 14.7}, {"step": "CH3CH(CH3)O* → CH3C(CH3)O* + H*", "rev-vdW-DF2": [0.11, 0.77, 6.4, 7.6, 8.4], "r²SCAN+rVV10": [0.09, 0.79, 6.2, 7.4, 8.3], "optB88-vdW": [0.22, 0.86, 5.4, 6.8, 7.7], "RPBE": [0.39, 0.96, 4.4, 5.9, 7.0], "bonds_at_the_saddle": "C–H 1.60 Å", "log10_prefactor": 14.3}, {"step": "CCHCHCHC* → CHCHCHC* + C*", "times": "2", "rev-vdW-DF2": [0.32, 1.68, -4.2, -1.2, 0.9], "r²SCAN+rVV10": [0.22, 1.73, -4.7, -1.6, 0.6], "optB88-vdW": [0.41, 1.66, -4.0, -1.0, 1.1], "RPBE": [0.42, 1.67, -4.1, -1.1, 1.0], "bonds_at_the_saddle": "C–C 2.26 Å", "log10_prefactor": 13.6}, {"step": "CH3C(CH3)O* → CH3C(CH3)O(g)", "rev-vdW-DF2": [1.09, 1.09, 7.0, 8.9, 10.3], "r²SCAN+rVV10": [1.31, 1.31, 4.6, 7.0, 8.6], "optB88-vdW": [1.08, 1.08, 7.1, 9.0, 10.3], "RPBE": [-0.22, 0.0, 13.0, 13.1, 13.1], "log10_prefactor": 18.5}, {"step": "CHCHCHC* → CCHCHC* + H*", "times": "2", "rev-vdW-DF2": [-0.25, 0.32, 10.8, 11.3, 11.6], "r²SCAN+rVV10": [-0.27, 0.32, 10.8, 11.2, 11.5], "optB88-vdW": [-0.21, 0.35, 10.5, 11.0, 11.3], "RPBE": [-0.23, 0.33, 10.7, 11.2, 11.5], "bonds_at_the_saddle": "C–H 1.60 Å", "log10_prefactor": 14.0}, {"step": "CCHCHC* → CHCHC* + C*", "times": "13", "rev-vdW-DF2": [0.28, 1.3, -0.4, 1.9, 3.6], "r²SCAN+rVV10": [0.14, 1.3, -0.4, 2.0, 3.6], "optB88-vdW": [0.3, 1.33, -0.7, 1.7, 3.4], "RPBE": [0.34, 1.35, -1.0, 1.5, 3.2], "bonds_at_the_saddle": "C–C 2.00 Å", "log10_prefactor": 13.4}, {"step": "CHCHC* → CCHC* + H*", "times": "13", "rev-vdW-DF2": [0.09, 0.65, 7.6, 8.6, 9.3], "r²SCAN+rVV10": [0.06, 0.66, 7.5, 8.5, 9.2], "optB88-vdW": [0.17, 0.73, 6.7, 7.9, 8.7], "RPBE": [0.14, 0.7, 7.0, 8.1, 8.9], "bonds_at_the_saddle": "C–H 1.67 Å", "log10_prefactor": 14.3}, {"step": "C* + H* → CH*", "times": "5", "rev-vdW-DF2": [-0.05, 0.79, 4.9, 6.4, 7.5], "r²SCAN+rVV10": [0.04, 0.86, 4.2, 5.8, 7.0], "optB88-vdW": [-0.11, 0.79, 5.0, 6.4, 7.5], "RPBE": [-0.12, 0.78, 5.1, 6.6, 7.6], "bonds_at_the_saddle": "C–H 1.62 Å", "log10_prefactor": 13.4}, {"step": "CH* + C* → CHC*", "times": "5", "rev-vdW-DF2": [0.3, 1.35, -1.4, 1.1, 2.9], "r²SCAN+rVV10": [0.41, 1.48, -2.8, 0.0, 1.9], "optB88-vdW": [0.32, 1.36, -1.5, 1.1, 2.8], "RPBE": [0.26, 1.31, -0.9, 1.5, 3.2], "bonds_at_the_saddle": "C–C 2.12 Å", "log10_prefactor": 13.0}, {"step": "CHC* + H* → CH2C*", "times": "4", "rev-vdW-DF2": [0.1, 0.9, 3.8, 5.4, 6.6], "r²SCAN+rVV10": [0.18, 0.94, 3.3, 5.1, 6.3], "optB88-vdW": [-0.03, 0.91, 3.7, 5.4, 6.6], "RPBE": [-0.05, 0.89, 3.9, 5.6, 6.8], "bonds_at_the_saddle": "C–H 1.48 Å", "log10_prefactor": 13.4}, {"step": "CH2C* + H* → CH3C*", "times": "4", "rev-vdW-DF2": [0.1, 0.57, 6.9, 8.0, 8.8], "r²SCAN+rVV10": [0.18, 0.6, 6.6, 7.7, 8.6], "optB88-vdW": [0.01, 0.58, 6.8, 8.0, 8.7], "RPBE": [-0.08, 0.55, 7.1, 8.1, 8.9], "bonds_at_the_saddle": "C–H 1.61 Å", "log10_prefactor": 13.0}, {"step": "CH3C* + C* → CH3CC*", "times": "4", "rev-vdW-DF2": [0.33, 1.29, -0.9, 1.4, 3.1], "r²SCAN+rVV10": [0.43, 1.41, -2.2, 0.4, 2.2], "optB88-vdW": [0.35, 1.3, -1.1, 1.3, 3.0], "RPBE": [0.28, 1.24, -0.5, 1.8, 3.4], "bonds_at_the_saddle": "C–C 2.07 Å", "log10_prefactor": 12.7}, {"step": "CH3CC* + H* → CH3CCH*", "times": "4", "rev-vdW-DF2": [0.12, 0.76, 5.4, 6.8, 7.8], "r²SCAN+rVV10": [0.2, 0.81, 4.8, 6.3, 7.4], "optB88-vdW": [0.07, 0.75, 5.4, 6.8, 7.8], "RPBE": [0.08, 0.75, 5.5, 6.9, 7.9], "bonds_at_the_saddle": "C–H 1.59 Å", "log10_prefactor": 13.5}, {"step": "CH3CCH* → CH3CCH(g)", "times": "4", "rev-vdW-DF2": [3.1, 3.1, -15.6, -9.9, -5.9], "r²SCAN+rVV10": [3.38, 3.38, -18.5, -12.3, -8.0], "optB88-vdW": [2.91, 2.91, -13.5, -8.2, -4.5], "RPBE": [2.11, 2.11, -5.0, -1.2, 1.5], "log10_prefactor": 17.4}, {"step": "CHC* + C* → CCHC*", "rev-vdW-DF2": [0.33, 1.23, 0.0, 2.3, 3.9], "r²SCAN+rVV10": [0.47, 1.34, -1.1, 1.4, 3.1], "optB88-vdW": [0.3, 1.25, -0.1, 2.2, 3.8], "RPBE": [0.27, 1.23, 0.1, 2.3, 3.9], "bonds_at_the_saddle": "C–C 1.90 Å", "log10_prefactor": 13.1}]}]}, "competing_reactions": {"fastest_steps_of_each_reactant_and_ligand": {"Ru(MeCp)2*": [{"step": "Ru(MeCp)2* → Ru(cyclo[C(CH2)CHCHCHCH])(MeCp)* + H*", "values": "as above"}, {"step": "Ru(MeCp)2* → Ru(MeCp)2(g)", "rev-vdW-DF2": [1.3, 1.3, 3.5, 5.9, 7.5], "r²SCAN+rVV10": [1.64, 1.64, -0.1, 2.9, 5.0], "optB88-vdW": [1.27, 1.27, 3.9, 6.2, 7.8], "RPBE": [-0.49, 0.0, 13.0, 13.1, 13.1], "log10_prefactor": 17.3}, {"step": "Ru(MeCp)2* → Ru(MeCp)* + (MeCp)*", "rev-vdW-DF2": [-2.25, 1.23, 0.7, 2.9, 4.4], "r²SCAN+rVV10": [-2.38, 1.26, 0.3, 2.6, 4.1], "optB88-vdW": [-2.24, 1.27, 0.3, 2.5, 4.1], "RPBE": [-1.63, 1.43, -1.4, 1.1, 2.9], "bonds_at_the_saddle": "Ru–C 2.23 Å", "log10_prefactor": 13.7}], "CH3CH(CH3)OH*": [{"step": "CH3CH(CH3)OH* → CH3CH(CH3)OH(g)", "rev-vdW-DF2": [0.91, 0.91, 7.3, 8.9, 9.9], "r²SCAN+rVV10": [1.1, 1.1, 5.3, 7.2, 8.5], "optB88-vdW": [0.97, 0.97, 6.7, 8.4, 9.5], "RPBE": [0.02, 0.02, 13.0, 13.1, 13.1], "log10_prefactor": 16.9}, {"step": "CH3CH(CH3)OH* → CH3CH(CH3)O* + H*", "values": "as above"}, {"step": "CH3CH(CH3)OH* → CH3CH(CH2)OH* + H*", "rev-vdW-DF2": [-0.24, 0.6, 7.2, 8.1, 8.7], "r²SCAN+rVV10": [-0.37, 0.57, 7.5, 8.3, 8.9], "optB88-vdW": [-0.09, 0.71, 6.0, 7.1, 7.9], "RPBE": [0.12, 0.86, 4.4, 5.7, 6.7], "bonds_at_the_saddle": "C–H 1.52 Å", "log10_prefactor": 13.3}], "(MeCp)*": [{"step": "(MeCp)* → cyclo[C(CH2)CHCHCHCH]* + H*", "rev-vdW-DF2": [-0.59, 0.21, 11.7, 11.9, 12.0], "r²SCAN+rVV10": [-0.67, 0.18, 12.0, 12.1, 12.3], "optB88-vdW": [-0.52, 0.29, 10.8, 11.1, 11.4], "RPBE": [-0.42, 0.35, 10.2, 10.7, 11.0], "bonds_at_the_saddle": "C–H 1.46 Å", "log10_prefactor": 13.7}]}, "the_precursor_alone": {"about": "One dose and purge of the precursor on the clean face at 400 °C, in rev-vdW-DF2's simulation.", "gases_given_off_less_taken_up_per_nm2": {"H2(g)": 5.3, "Ru(MeCp)2(g)": -1.5}, "left_on_each_nm2": {"CCHCHCHC*": 2.9, "CCHCHC*": 0.69, "CCHC*": 0.17}, "one_of_its_routes": "Ru(MeCp)2(g) → Ru(s) + 2 CCHCHCHC* + 1/2 CCHCHC* + 7/2 H2(g)", "steps": [{"step": "Ru(MeCp)2(g) → Ru(MeCp)2*", "values": "as above"}, {"step": "Ru(MeCp)2* → Ru(cyclo[C(CH2)CHCHCHCH])(MeCp)* + H*", "values": "as above"}, {"step": "Ru(cyclo[C(CH2)CHCHCHCH])(MeCp)* → Ru(MeCp)* + cyclo[C(CH2)CHCHCHCH]*", "values": "as above"}, {"step": "Ru(MeCp)* → Ru(cyclo[C(CH2)CHCHCHCH])* + H*", "values": "as above"}, {"step": "Ru(cyclo[C(CH2)CHCHCHCH])* → Ru* + cyclo[C(CH2)CHCHCHCH]*", "values": "as above"}, {"step": "cyclo[C(CH2)CHCHCHCH]* → cyclo[C(CH)CHCHCHCH]* + H*", "times": "2", "values": "as above"}, {"step": "cyclo[C(CH)CHCHCHCH]* → cyclo[C(C)CHCHCHCH]* + H*", "times": "2", "values": "as above"}, {"step": "cyclo[C(C)CHCHCHCH]* → cyclo[C(C)CCHCHCH]* + H*", "times": "2", "values": "as above"}, {"step": "cyclo[C(C)CCHCHCH]* → CCHCHCHCC*", "times": "2", "values": "as above"}, {"step": "CCHCHCHCC* → CCHCHCHC* + C*", "times": "2", "values": "as above"}, {"step": "C* + H* → CH*", "times": "1/2", "values": "as above"}, {"step": "CH* + C* → CHC*", "times": "1/2", "values": "as above"}, {"step": "CHC* + C* → CCHC*", "times": "1/2", "values": "as above"}, {"step": "CCHC* + H* → CHCHC*", "times": "1/2", "values": "as above"}, {"step": "CHCHC* + C* → CCHCHC*", "times": "1/2", "values": "as above"}, {"step": "2 H* → H2*, with no saddle by assumption", "times": "7/2", "note": "Many starts of H2* fell apart as they relaxed on the learned potential PET-MAD, so the simulation lets it split and rejoin with no saddle, beside any path that has one. DFT didn't test that.", "reaction_energy_eV": {"rev-vdW-DF2": 0.71, "r²SCAN+rVV10": 0.77, "optB88-vdW": 0.67, "RPBE": 0.66}}, {"step": "H2* → H2(g)", "times": "7/2", "rev-vdW-DF2": [0.52, 0.52, 9.1, 9.9, 10.5], "r²SCAN+rVV10": [0.69, 0.69, 7.3, 8.5, 9.3], "optB88-vdW": [0.44, 0.44, 9.9, 10.6, 11.1], "RPBE": [0.28, 0.28, 11.6, 12.0, 12.3], "log10_prefactor": 14.5}, {"step": "Ru* → Ru(s)", "values": "as above"}]}, "by_thermodynamics": {"about": "Each reactant's most favourable overall reaction by itself or with the film, whatever its rate, among the calculated solids and this network's gases, by rev-vdW-DF2's free energy at 300 °C.", "Ru(MeCp)2": {"reaction": "Ru(MeCp)2(g) → Ru(s) + 17/2 C(s) + 7/2 CH4(g)", "electronic energy, and free energy at 200, 300 and 400 °C with each gas at 1 bar, in eV": {"rev-vdW-DF2": [-4.5, -6.02, -6.3, -6.57], "r²SCAN+rVV10": [-4.58, -6.1, -6.38, -6.65], "optB88-vdW": [-4.69, -6.21, -6.49, -6.76], "RPBE": [-3.43, -4.95, -5.23, -5.5]}, "agreement": "The functionals agree on the sign at 300 °C, where they differ by up to 1.26 eV, or 21% of its mean size."}, "CH3CH(CH3)OH": {"reaction": "CH3CH(CH3)OH(g) → 1/2 C(s) + 1/2 CO2(g) + 2 CH4(g)", "electronic energy, and free energy at 200, 300 and 400 °C with each gas at 1 bar, in eV": {"rev-vdW-DF2": [-0.65, -1.7, -1.89, -2.07], "r²SCAN+rVV10": [-0.63, -1.68, -1.87, -2.05], "optB88-vdW": [-0.7, -1.75, -1.94, -2.12], "RPBE": [-0.94, -1.99, -2.18, -2.36]}, "agreement": "The functionals agree on the sign at 300 °C, where they differ by up to 0.31 eV, or 16% of its mean size."}}, "decomposition_in_the_gas": {"method": "Single points in Gaussian bases in our DFT code, on PBE0-D3(BJ) structures, for the single steps that a search with the learned potential OrbMol-v2 found likeliest. Saddles have transition-state theory's rates, and bonds that break without one a ceiling, from rejoining at every collision. The rates are for 10 Pa of the vapour in 100 Pa of N2, and are forward ones alone, so less is lost where the products rejoin. Surfaces, chains and routes of several steps aren't counted, and can be far faster. Against 5 measured rates of silanes' and aluminium alkyls' eliminations at high pressure, the rates were off by a mean factor of 18.1 in ωB97M-V, 19.8 in PBE0-D3(BJ) and 86.0 in r²SCAN-D4. As free-energy barriers, in ωB97M-V, 8 differences between them of over 0.2 eV (0.68 on average) were 29% off, and 100% had the right sign. So ωB97M-V missed our pass mark (tenfold, with differences under 50% off and 85% right in sign). No transition metal's rate was checked, nor the slowing at low pressure. These rates aren't in the simulation.", "Ru(MeCp)2": {"fastest_at_400_°C": "Ru(MeCp)2 → Ru(cyclo[C(CH2)CHCHCHCH])(MeCp) + H", "log10 of a ceiling on the calculated channels' forward rate per second at 200, 300 and 400 °C": {"ωB97M-V": [-26.0, -18.5, -13.2], "PBE0-D3(BJ)": [-24.1, -16.9, -11.9], "r²SCAN-D4": [-22.9, -16.0, -11.0], "ωB97M(2)": [-25.9, -18.4, -13.2], "CCSD(T)": [-25.8, -18.4, -13.1]}}, "CH3CH(CH3)OH": {"fastest_at_400_°C": "CH3CH(CH3)OH → CH3CHCH2 + H2O", "log10 of the calculated channels' forward rate per second at 200, 300 and 400 °C": {"ωB97M-V": [-16.1, -10.9, -7.3], "PBE0-D3(BJ)": [-15.7, -10.5, -6.9], "r²SCAN-D4": [-14.0, -9.2, -5.6], "ωB97M(2)": [-16.6, -11.3, -7.6], "CCSD(T)": [-16.9, -11.6, -7.8]}}}}, "simulated_growth": {"about": "Simulated every 25 °C. Growth is the metal's atoms a nm² in the last cycle, and counts from 0.15. It's unlimited, as in chemical vapour deposition, if it's over 30 or if a dose of the precursor by itself still deposits over a quarter as much after 200 to 1,900 s of it, on the shared steps, which lack any traps or routes that this cycle's add. That deposit may then still be changing, by tenfold or more. What one reactant deposits otherwise is named at about that share, and etching is a net loss of the metal. Such rates assume an endless supply of gas. Self-limited growth needn't be saturated, since the cycle may clear the residues that stop a reactant by itself. A window is where growth is self-limited, the metal's share of the deposit is within 9 at.% of the film's, the precursor doesn't go on depositing with its residues, and no foreign solid is named. One is named only if it's favoured at the end of every dose (in unlimited growth, of the precursor's), among the elements and the incomplete set of compounds, nearly all binary, that were calculated. The face also has to hold over one atom a nm² of each of its foreign elements, even if only in whole ligands, so a solid may be favoured within a window too. Of several, the one that gains most for each of its atoms is named, though another may be more stable. Where the cycles swing, and no solid passes that test in all of them, one that passes it in over half of them is named. All four functionals put every checked deposition from a halide, a carbonyl or RuO4 too far uphill, by about half of its enthalpy's mean size, so a lack of growth, or etching, may be false even where they agree.", "doubt": "The precursor's carbon has no sink in the model's main runs, so any that stays shuts the face, and limits the growth by assumption. A lack of deposition by the precursor alone, or a window's upper end, is therefore no sign that it's stable. In the other limit, if its carbon can also become graphite with no barrier, which may be too easy, the precursor alone first goes on depositing at 375 °C in rev-vdW-DF2. Only bare C atoms and chains become graphite, so any other fragments can jam the face, and delay that by over 100 K.", "rev-vdW-DF2": {"outcomes": {"50 to 650 °C": "no growth of Ru, with solid C favoured"}, "°C": [100, 150, 200, 250, 300, 350, 400], "Ru in a cycle": [0, 0, 0, 0, 0, 0, 0], "Ru from the precursor alone, with no sink for its carbon": [0, 0, 0, 0, 0, 0, 0], "Ru from the precursor alone, if its residues can form solids, and its carbon graphite, with no barrier": [0, 0, 0, 0, 0, 0, 1.8], "where_the_layer_swings_from_cycle_to_cycle_so_that_the_last_ones'_mean_is_given": "550 °C", "C left in broken ligands by its first dose": [16, 17, 18, 18, 18, 18, 18], "at_400_°C_where_the_cycles_give_no_growth": {"left_on_each_nm2": {"CCHCHCHC*": 2.5, "CCHCHC*": 1.1, "CCHC*": 0.24}}}, "r²SCAN+rVV10": {"outcomes": {"50 to 650 °C": "no growth of Ru, with solid C favoured"}, "°C": [100, 150, 200, 250, 300, 350, 400], "Ru in a cycle": [0, 0, 0, 0, 0, 0, 0], "Ru from the precursor alone, with no sink for its carbon": [0, 0, 0, 0, 0, 0, 0], "Ru from the precursor alone, if its residues can form solids, and its carbon graphite, with no barrier": [0, 0.013, 0, 0, 0, 0, 0], "where_the_layer_swings_from_cycle_to_cycle_so_that_the_last_ones'_mean_is_given": "575 to 600 °C", "C left in broken ligands by its first dose": [18, 18, 17, 18, 18, 18, 18], "at_400_°C_where_the_cycles_give_no_growth": {"left_on_each_nm2": {"CCHCHCHC*": 2.9, "CCHCHC*": 0.73, "CCHC*": 0.2}}}, "optB88-vdW": {"outcomes": {"50 to 650 °C": "no growth of Ru, with solid C favoured"}, "°C": [100, 150, 200, 250, 300, 350, 400], "Ru in a cycle": [0, 0, 0, 0, 0, 0, 0], "Ru from the precursor alone, with no sink for its carbon": [0, 0, 0, 0, 0, 0, 0], "Ru from the precursor alone, if its residues can form solids, and its carbon graphite, with no barrier": [0, 0, 0, 0, 0, 0, 2.2], "where_the_layer_swings_from_cycle_to_cycle_so_that_the_last_ones'_mean_is_given": "500 to 525 °C", "C left in broken ligands by its first dose": [16, 16, 17, 18, 18, 18, 17], "at_400_°C_where_the_cycles_give_no_growth": {"left_on_each_nm2": {"CCHCHC*": 2.9, "CCHCHCHC*": 0.95, "CCHC*": 0.46, "O*": 0.19}}}, "RPBE": {"outcomes": {"50 to 625 °C": "no growth of Ru", "650 °C": "no growth of Ru, with solid C favoured"}, "°C": [100, 150, 200, 250, 300, 350, 400], "Ru in a cycle": [0, 0, 0, 0, 0, 0, 0], "Ru from the precursor alone, with no sink for its carbon": [0, 0, 0, 0, 0, 0, 0], "Ru from the precursor alone, if its residues can form solids, and its carbon graphite, with no barrier": [0, 0, 0, 0, 0, 0, 0], "C left in broken ligands by its first dose": [0, 0, 0, 0, 0, 0, 0], "at_400_°C_where_the_cycles_give_no_growth": {"left_on_each_nm2": {"C*": 0.055}, "most_limiting_step": "Ru(MeCp)2* → Ru(cyclo[C(CH2)CHCHCHCH])(MeCp)* + H*, in the dose and purge of Ru(MeCp)2. Its barrier on the bare face is 0.70 eV. Made ten times faster both ways, it raises the growth a few cycles later from 1.2e-07 to 1.3e-06, the most of 44 tried that pile up no residue. Over the last 20 of 200 more cycles the mean growth is 1.2e-06 with that haste, and 1.2e-07 without."}}, "rev-vdW-DF2, if every adsorbate crowds every other": {"50 to 650 °C": "no growth of Ru, with solid C favoured"}}, "one_simulated_cycle": {"about": "Cycle 100 of rev-vdW-DF2's simulation at 400 °C, on each nm². Only the largest amounts are given.", "doses": [{"dose": "Ru(MeCp)2", "gases_given_off_less_taken_up": {}, "left_after_its_purge": {"CCHCHCHC*": 2.5, "CCHCHC*": 1.1, "CCHC*": 0.24}}, {"dose": "CH3CH(CH3)OH", "gases_given_off_less_taken_up": {}, "left_after_its_purge": {"CCHCHCHC*": 2.5, "CCHCHC*": 1.1, "CCHC*": 0.24}}]}, "simulated_window_up_to_400_°C": {"rev-vdW-DF2": "none", "r²SCAN+rVV10": "none", "optB88-vdW": "none", "RPBE": "none", "agreement": "No functional has one.", "rev-vdW-DF2, if every adsorbate crowds every other": "none"}}